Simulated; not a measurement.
{"formula": "Y6BiSe5", "space_group": "C2/m", "property": "orbital make-up of the electronic states", "method": {"name": "r²SCAN+rVV10, with Löwdin's projections of the states", "program": "our DFT code", "known_error": "In our tests on 61 crystals, our DFT code and VASP agreed within 0.05 eV on a centre and 1 point on a share nine times in ten, but another choice of orbitals often changes a share by 10 to 60% of itself, and typically moves a centre by 0.1 eV, or by 0.3 for an early metal's d and 0.7 for a metal's p."}, "notes": ["Our DFT code projects the states on free atoms' orbitals, made orthogonal by Löwdin's method, and our own script averages over energy, so counts and shares are approximate.", "A shell's centre is the mean energy of the middle 80% of its filled states, over all its element's atoms, and its marks are the means around their 10% and 90% points. Its count includes its share of the bonds, so a formally empty shell has one too.", "Energies are from the Fermi level, and states are counted down to −17 eV. A shell may have gaps between its marks, so its centre is a mean and needn't be a level. Weight in a distant band can pull a mark far out, and the centre too.", "Densities of states are of both spins, and are converged to about 5%, except beside narrow peaks and in dips. Those at the Fermi level are averaged over about 0.1 eV, so beside a steep edge they take in its tail.", "The rest of the states lies in shells that aren't named, such as most elements' outer s, or in no orbital, as between the atoms. Most metals' empty p shells aren't projected on, so their neighbours' counts and shares take in part of that weight.", "The d shell of Y is wide enough to take in part of the neighbours' states, so its weight in the filled states and at the Fermi level can be too high.", "These states are calculated without spin–orbit coupling, which would split Bi 6p and Se 4p."], "values": {"filled_shells": {"Y 4d": {"electrons_per_atom": 2.2, "centre_eV": null, "lower_mark_eV": null, "upper_mark_eV": -0.3}, "Bi 6s": {"electrons_per_atom": 1.5, "centre_eV": -11.69, "lower_mark_eV": -11.7, "upper_mark_eV": -11.1}, "Bi 6p": {"electrons_per_atom": 3.9, "centre_eV": -2.91, "lower_mark_eV": -4.9, "upper_mark_eV": -2.2}, "Se 4p": {"electrons_per_atom": 4.6, "centre_eV": -5.21, "lower_mark_eV": -6.3, "upper_mark_eV": -4.2}}, "states_at_the_fermi_level_per_eV_per_atom": 0.42, "mean_states_per_eV_per_atom_in_ranges_from_the_fermi_level": {"−1.5 to 0 eV": 0.26, "−0.3 to 0 eV": 0.38, "0 to 0.3 eV": 0.44, "0 to 1.5 eV": 0.66}, "shares_at_the_fermi_level_percent": {"Y 4d": 83, "Se 4p": 6, "Bi 6p": 3, "the rest": 8}, "states_at_the_fermi_level_per_eV_per_atom_of_its_element": {"Y 4d": 0.7, "Bi 6s": 0.005, "Bi 6p": 0.16, "Se 4p": 0.063}}, "structure": {"cell": {"a": 7.136, "b": 12.372, "c": 7.174, "beta": 109.49}, "sites": [["Y", "4i", 0.2608, 0, 0.7395], ["Y", "8j", 0.2379, 0.3273, 0.7338], ["Bi", "2a", 0, 0, 0], ["Se", "2d", 0, 0.5, 0.5], ["Se", "4g", 0, 0.332, 0], ["Se", "4h", 0, 0.1603, 0.5]], "relaxed_in": "r²SCAN+rVV10", "starting_structure": "a calculated one from the Alexandria database"}, "ground_state": {"method": "r²SCAN+rVV10", "program": "our DFT code", "energy_above_hull_meV_per_atom": 17, "magnetic_order": "none"}, "notes_on_the_results": {"notes": ["Part of Y 4d lies far down, among the s bands, which pull its lower mark down to −10.4 eV, and can pull its centre too, which comes out at −3.66 eV, so neither is given as a value.", "Within 1.5 eV of the Fermi level the density of states, per eV and atom and averaged over about 0.1 eV, is highest (0.98) at +1.40 eV. Within 1.5 eV of the Fermi level it is lowest (0.098) at the lower end of that range."]}, "run_times": {"this_property": ["Our DFT code, r²SCAN+rVV10 single point with density of states (12 atoms, 6×6×6 k-mesh, 1,210-point k-mesh for the density of states): 86 s on 16 vCPUs (AMD EPYC)."]}}